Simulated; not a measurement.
{"formula": "Ca2AgAu4Sn3", "space_group": "P-4m2", "property": "plasma frequency and Fermi velocity", "method": {"name": "r²SCAN", "program": "The DFT code and BoltzTraP2 26.3.1", "known_error": "In our tests on 28 metals, its plasma frequencies missed the measured ones by 13% in the median and were mostly too high, most of all in the magnets Fe and FeSn, at 1.7 and 2.6 times the measured."}, "notes": ["BoltzTraP2 interpolated the bands from 550 irreducible k-points. The sums over the Fermi surface are at 300 K, without spin–orbit coupling. The plasma frequency is Drude's, unscreened. All electrons are taken to have one mean free path λ, which isn't calculated. Correlations that make electrons heavier are left out."], "structure": {"cell": {"a": 4.573, "c": 11.291}, "sites": [["Ca", "2g", 0, 0.5, 0.2538], ["Ag", "1a", 0, 0, 0], ["Au", "1c", 0.5, 0.5, 0.5], ["Au", "1d", 0, 0, 0.5], ["Au", "2g", 0, 0.5, 0.8645], ["Sn", "1b", 0.5, 0.5, 0], ["Sn", "2g", 0, 0.5, 0.6332]], "relaxed_in": "r²SCAN", "starting_structure": "a calculated one from the Alexandria database"}, "values": {"plasma_frequency_eV": 4.94, "rms_fermi_velocity_1e5_m_per_s": 7.83, "resistivity_times_mean_free_path_1e-16_ohm_m2": 16.4, "lowest_plasma_frequency_eV": 4.44, "highest_plasma_frequency_eV": 5.18, "resistivity_times_mean_free_path_along_best_axis_1e-16_ohm_m2": 14.4, "resistivity_times_mean_free_path_along_worst_axis_1e-16_ohm_m2": 22.7}, "ground_state": {"method": "r²SCAN", "program": "dft", "energy_above_hull_meV_per_atom": 53, "magnetic_order": "none"}, "notes_on_the_results": {"notes": ["The plasma frequency is 5.18 eV in the ab plane and 4.44 along c, with a root mean square of 4.94. On their own k-mesh, these sums have 0.36 states per eV and atom at the Fermi level.", "The resistivity times λ is 14.4 × 10⁻¹⁶ Ω m² in the ab plane and 22.7 along c, with a harmonic mean of 16.4."]}, "run_times": {"this_property": ["r²SCAN single point with band energies (10 atoms, 196 k-points, bands at 40 k-points): 31 s on 4 vCPUs (AMD EPYC).", "r²SCAN single point with band energies, 6 runs (10 atoms, 196 k-points): from 13 s (bands at 93 k-points) to 43 s (bands at 320 k-points) on 16 vCPUs (AMD EPYC), summing to 3.1 min.", "BoltzTraP2, band interpolation and Boltzmann transport, 4 runs (10 atoms, 7 bands): from 6 s (40 irreducible k-points) to 8 s (550 irreducible k-points) on 4 vCPUs (AMD EPYC), summing to 28 s.", "Together these used 53 vCPU-minutes."]}}